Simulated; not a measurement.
{"formula": "C16H15N3OS", "space_group": "P-1", "property": "spin–orbit splittings at the band edges", "method": {"name": "r²SCAN with spin–orbit coupling", "program": "dft", "known_error": "In our tests on 11 semiconductors with no atom heavier than tellurium, r²SCAN's split-off energies were typically 5% under the measured ones (in Carrier and Wei, arXiv:cond-mat/0403409), while its gaps are usually too narrow, and its spin splittings have had only one test against measurement (Sakano et al., arXiv:1205.3005)."}, "notes": ["The bands, and so the gap, were made self-consistent with spin–orbit coupling, with no atom moved.", "The crystal has an inversion, which with time reversal keeps every level twofold, so no band's spins are split.", "Coordinates of k are in the reciprocal axes of the conventional cell.", "The remaining notes are on the crystal's structure and ground state.", "In a crystal of molecules, the gap in r²SCAN+rVV10 was typically 35 to 45% narrower than by G₀W₀ in our tests."], "structure": {"cell": {"a": 6.744, "b": 9.62, "c": 11.307, "alpha": 74.24, "beta": 80.72, "gamma": 83.42}, "sites": [["C", "2i", 0.0136, 0.0405, 0.2295], ["C", "2i", 0.0089, 0.8924, 0.6735], ["C", "2i", 0.1565, 0.1174, 0.3825], ["C", "2i", 0.2018, 0.9836, 0.1862], ["C", "2i", 0.2218, 0.4197, 0.0198], ["C", "2i", 0.228, 0.9138, 0.0805], ["C", "2i", 0.223, 0.7421, 0.5626], ["C", "2i", 0.2714, 0.3287, 0.9411], ["C", "2i", 0.2635, 0.5644, 0.9779], ["C", "2i", 0.2955, 0.4644, 0.383], ["C", "2i", 0.3445, 0.0595, 0.3395], ["C", "2i", 0.3677, 0.9942, 0.2424], ["C", "2i", 0.3647, 0.3814, 0.8205], ["C", "2i", 0.3577, 0.6186, 0.8581], ["C", "2i", 0.4071, 0.5261, 0.7807], ["C", "2i", 0.4328, 0.6759, 0.5591], ["H", "2i", 0.1189, 0.966, 0.8114], ["H", "2i", 0.0853, 0.8822, 0.0662], ["H", "2i", 0.14, 0.1643, 0.4607], ["H", "2i", 0.1173, 0.6573, 0.6036], ["H", "2i", 0.1394, 0.3973, 0.565], ["H", "2i", 0.1502, 0.3783, 0.1141], ["H", "2i", 0.1971, 0.796, 0.4673], ["H", "2i", 0.2377, 0.2162, 0.9742], ["H", "2i", 0.2259, 0.6336, 0.0406], ["H", "2i", 0.291, 0.9874, -0.0062], ["H", "2i", 0.3323, 0.8175, 0.0976], ["H", "2i", 0.4063, 0.3127, 0.7573], ["H", "2i", 0.3967, 0.7299, 0.8252], ["H", "2i", 0.4739, 0.0635, 0.3839], ["H", "2i", 0.5148, 0.9474, 0.212], ["O", "2i", 0.2005, 0.8421, 0.6377], ["N", "2i", 0.2692, 0.3905, 0.5032], ["N", "2i", 0.4338, 0.3036, 0.5401], ["N", "2i", 0.4904, 0.4212, 0.342], ["S", "2i", 0.1303, 0.5795, 0.3019]], "relaxed_in": "r²SCAN+rVV10", "starting_structure": "a measured one from the Crystallography Open Database"}, "values": {"r²SCAN_gap_without_the_coupling_eV": 3.69, "r²SCAN_gap_with_the_coupling_eV": 3.68, "valence_top_at": "near k = (0.17, 0.42, 0.17)", "conduction_bottom_at": "zone-boundary point k = (0.5, 0.5, 0.5)", "valence_spin_splitting_meV": 0, "valence_spin_splitting_coefficient_α_eV_Å": 0, "conduction_spin_splitting_meV": 0, "conduction_spin_splitting_coefficient_α_eV_Å": 0}, "ground_state": {"method": "r²SCAN+rVV10", "program": "dft", "energy_above_hull_meV_per_atom": 218, "magnetic_order": "none"}, "notes_on_the_results": {"notes": ["Without the coupling, the conduction edge at the zone-boundary point k = (0.5, 0.5, 0.5) has three levels within 221 meV. With it, the second pair of levels there lies 174 meV higher than the first, and the third 221 meV higher. The closest fit to one threefold level has a split-off energy of 2.1 meV. That doesn't count as a value, since unrelated levels can fit so small an energy by chance.", "Without the coupling, the valence edge isn't a threefold level that lies clear of the other bands, so it gets no split-off energy.", "The remaining notes are on the crystal's structure and ground state.", "Its volume ends 7% smaller than in the measured structure from which it began. The calculation leaves out thermal and zero-point expansion."]}, "run_times": {"this_property": ["r²SCAN single point, 2 runs (72 atoms): 7 s (18 k-points) and 12 s (60 k-points) on 16 vCPUs (AMD EPYC).", "r²SCAN single point with band energies, 2 runs (72 atoms, 18 k-points): 66 s (bands at 61 k-points) and 76 s (bands at 96 k-points) on 16 vCPUs (Intel Xeon).", "r²SCAN+SOC single point with band energies (72 atoms, 18 k-points, with a search for the band edges over many further k-points): 25 s on 16 vCPUs (AMD EPYC).", "Together these used 50 vCPU-minutes."]}}